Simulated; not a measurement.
{"formula": "YIn2GaS6", "space_group": "C2/c", "property": "orbital make-up of the electronic states", "method": {"name": "r²SCAN+rVV10, with Löwdin's projections of the states", "program": "our DFT code", "known_error": "In our tests on 61 crystals, our DFT code and VASP agreed within 0.05 eV on a centre and 1 point on a share nine times in ten, but another choice of orbitals often changes a share by 10 to 60% of itself, and typically moves a centre by 0.1 eV, or by 0.3 for an early metal's d and 0.7 for a metal's p."}, "notes": ["Our DFT code projects the states on free atoms' orbitals, made orthogonal by Löwdin's method, and our own script averages over energy, so counts and shares are approximate.", "A shell's centre is the mean energy of the middle 80% of its filled states, over all its element's atoms, and its marks are the means around their 10% and 90% points. Its count includes its share of the bonds, so a formally empty shell has one too.", "Energies are from the valence-band top, and states are counted down to −17 eV. A shell may have gaps between its marks, so its centre is a mean and needn't be a level. Weight in a distant band can pull a mark far out, and the centre too.", "The shares of the highest filled and the lowest empty state are means over any states that are degenerate with them. Those within 0.3 eV can differ, since a flatter band nearby can outweigh that state.", "The rest of the states lies in shells that aren't named, such as most elements' outer s, or in no orbital, as between the atoms. Most metals' empty p shells aren't projected on, so their neighbours' counts and shares take in part of that weight.", "The d shell of Y is wide enough to take in part of the neighbours' states, so its weight in the filled states can be too high.", "These states are calculated without spin–orbit coupling, which would split In 5p.", "The remaining notes are on the crystal's structure and ground state.", "The gap in r²SCAN+rVV10 is typically 20 to 30% too narrow, by our tests."], "structure": {"cell": {"a": 11.897, "b": 13.115, "c": 6.724, "beta": 111.69}, "sites": [["Y", "4e", 0, 0.0978, 0.25], ["In", "8f", 0.122, 0.4132, 0.1569], ["Ga", "4e", 0, 0.826, 0.25], ["S", "8f", 0.1183, 0.4102, 0.5272], ["S", "8f", 0.1243, 0.2282, 0.0777], ["S", "8f", 0.1309, 0.0645, 0.6717]], "relaxed_in": "r²SCAN+rVV10", "starting_structure": "a calculated one from the Alexandria database"}, "values": {"filled_shells": {"Y 4d": {"electrons_per_atom": 1.6, "centre_eV": null, "lower_mark_eV": null, "upper_mark_eV": -1.1}, "In 5s": {"electrons_per_atom": 0.9, "centre_eV": -6.03, "lower_mark_eV": -12.6, "upper_mark_eV": -3.5}, "In 5p": {"electrons_per_atom": 1.5, "centre_eV": null, "lower_mark_eV": null, "upper_mark_eV": -1.6}, "Ga 4s": {"electrons_per_atom": 0.9, "centre_eV": -7.57, "lower_mark_eV": -13.0, "upper_mark_eV": -4.2}, "Ga 4p": {"electrons_per_atom": 1.7, "centre_eV": null, "lower_mark_eV": null, "upper_mark_eV": -1.9}, "S 3p": {"electrons_per_atom": 4.7, "centre_eV": -2.13, "lower_mark_eV": -4.7, "upper_mark_eV": -0.6}}, "shares_within_0.3_eV_of_the_valence_band_top_percent": {"S 3p": 94, "Y 4d": 1, "In 5p": 1, "the rest": 3}, "shares_within_0.3_eV_of_the_conduction_band_bottom_percent": {"In 5s": 27, "Y 4d": 27, "S 3p": 24, "In 5p": 5, "Ga 4s": 3, "Ga 4p": 2, "the rest": 11}, "shares_of_the_highest_filled_state_percent": {"S 3p": 97, "Y 4d": 1, "the rest": 2}, "shares_of_the_lowest_empty_state_percent": {"Y 4d": 29, "S 3p": 24, "In 5s": 23, "In 5p": 7, "Ga 4s": 4, "Ga 4p": 3, "the rest": 10}}, "ground_state": {"method": "r²SCAN+rVV10", "program": "our DFT code", "energy_above_hull_meV_per_atom": 91, "magnetic_order": "none"}, "notes_on_the_results": {"notes": ["Part of Y 4d lies far down, among the s bands, which pull its lower mark down to −11.9 eV, and can pull its centre too, which comes out at −3.56 eV, so neither is given as a value.", "Part of In 5p lies far down, among the s bands, which pull its lower mark down to −12.5 eV, and can pull its centre too, which comes out at −5.70 eV, so neither is given as a value.", "Part of Ga 4p lies far down, among the s bands, which pull its lower mark down to −12.3 eV, and can pull its centre too, which comes out at −6.03 eV, so neither is given as a value."]}, "run_times": {"this_property": ["Our DFT code, r²SCAN+rVV10 single point with density of states (20 atoms, 36 k-points, 441-point k-mesh for the density of states): 29 s on 16 vCPUs (AMD EPYC)."]}}